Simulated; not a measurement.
{"formula": "GeSi7O16", "space_group": "P3_121", "property": "pair of antisites", "of": {"defect": "Ge and Si on each other's sites", "charge": 0}, "method": {"name": "r²SCAN supercell, relaxed in a fixed cell", "program": "dft", "known_error": "It wasn't checked against measurement; in seven tests a larger cell changed it by up to 0.34 eV, and may change it by more where the two atoms aren't neighbours or leave their sites."}, "notes": ["Two nearby atoms of unlike elements, from among Ge and Si, were exchanged in a supercell of 72 atoms that repeats every 9.9 Å, and all atoms were relaxed in the fixed cell.", "Only the neutral defect was calculated, though in a crystal with a gap a charged one may cost less.", "An element's sites are numbered in the order in which the structure lists them.", "The remaining notes are on the crystal's structure and ground state.", "The gap in r²SCAN is typically 20 to 30% too narrow, by our tests."], "structure": {"cell": {"a": 9.863, "c": 10.869}, "sites": [["Ge", "3a", 0.2342, 0, "1/3"], ["Si", "3a", 0.7353, 0, "1/3"], ["Si", "3b", 0.236, 0, "5/6"], ["Si", "3b", 0.7286, 0, "5/6"], ["Si", "6c", 0.2319, 0.5015, 0.3364], ["Si", "6c", 0.2345, 0.501, 0.8372], ["O", "6c", 0.0569, 0.8515, 0.28], ["O", "6c", 0.0657, 0.3689, 0.7857], ["O", "6c", 0.0721, 0.3667, 0.2747], ["O", "6c", 0.0735, 0.8663, 0.7739], ["O", "6c", 0.1336, 0.7057, 0.6092], ["O", "6c", 0.1417, 0.7081, 0.1136], ["O", "6c", 0.2057, 0.6379, 0.3937], ["O", "6c", 0.2106, 0.6373, 0.8961]], "relaxed_in": "r²SCAN", "starting_structure": "an ordered model of a disordered alloy, made by putting other elements into a structure from the Materials Project or the Crystallography Open Database and relaxing it with the learned potential PET-OMat"}, "values": {"energy_to_exchange_two_nearby_atoms_eV": -0.07}, "ground_state": {"method": "r²SCAN", "program": "dft", "energy_above_hull_meV_per_atom": 13, "magnetic_order": "none"}, "notes_on_the_results": {"notes": ["The cheapest pair is Ge–Si2 (4.41 Å), whose exchange takes −0.07 eV. Since that is below zero, the crystal is lower with some atoms exchanged than in this order.", "The mean distance to the atoms that were nearest to each site goes from 1.73 to 1.61 Å with Si on Ge's site (4 O) and from 1.62 to 1.73 Å with Ge on Si2's site (4 O).", "The crystal's gap in r²SCAN is 6.07 eV, and the swap leaves no level deep in it, and no free electrons or holes.", "A learned potential (PET-OMat) gave DFT its first guesses, and found no other low minimum by pushing the atoms around this pair, leaving aside any in which it goes back. Also relaxed: Ge–Si4 (4.36 Å), 0.01 eV higher; Ge–Si1 (4.92 Å), 0.02 eV higher; another Ge–Si1 (4.92 Å), 0.02 eV higher; Ge–Si3 (3.10 Å), 0.03 eV higher; Ge–Si4 (4.91 Å), 0.03 eV higher; another Ge–Si4 (4.91 Å), 0.03 eV higher; Ge–Si1 (4.39 Å), 0.05 eV higher; Ge–Si5 (3.10 Å), 0.06 eV higher."]}, "run_times": {"this_property": ["The learned potential PET-OMat, relaxations of a supercell with an antisite pair (72 atoms, 9 defect positions): 2.6 min on 16 vCPUs (AMD EPYC).", "r²SCAN relaxation in a fixed cell, 8 runs (72 atoms, 9 k-points, 5 steps): 21 to 28 s each on 16 vCPUs (AMD EPYC), summing to 3.4 min.", "r²SCAN single point, 22 runs (72 atoms): from 17 s (18 k-points) to 36 s (9 k-points, spin-polarised) on 16 vCPUs (AMD EPYC), summing to 9.9 min.", "r²SCAN single point (72 atoms, 9 k-points): 26 s on 4 vCPUs (AMD EPYC).", "Together these used 4.3 vCPU-hours.", "Its runs, timed or not, include those on the perfect crystal."]}}